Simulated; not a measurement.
{"formula": "Sr2Ir(OH)8", "space_group": "P2_1/c", "property": "orbital make-up of the electronic states", "method": {"name": "r²SCAN, with Löwdin's projections of the states", "program": "our DFT code", "known_error": "In our tests on 61 crystals, our DFT code and VASP agreed within 0.05 eV on a centre and 1 point on a share nine times in ten, but another choice of orbitals often changes a share by 10 to 60% of itself, and typically moves a centre by 0.1 eV, or by 0.3 for an early metal's d and 0.7 for a metal's p."}, "notes": ["Our DFT code projects the states on free atoms' orbitals, made orthogonal by Löwdin's method, and our own script averages over energy, so counts and shares are approximate.", "A shell's centre is the mean energy of the middle 80% of its filled states, over all its element's atoms, and its marks are the means around their 10% and 90% points. Its count includes its share of the bonds, so a formally empty shell has one too.", "What a shell has below the lowest energy that is counted, as in the 2s bands of N, O and F, is left out, so its count can be short.", "Energies are from the valence-band top, and states are counted down to −12 eV. A shell may have gaps between its marks, so its centre is a mean and needn't be a level. Weight in a distant band can pull a mark far out, and the centre too.", "The shares of the highest filled and the lowest empty state are means over any states that are degenerate with them. Those within 0.3 eV can differ, since a flatter band nearby can outweigh that state.", "The rest of the states lies in shells that aren't named, such as most elements' outer s, or in no orbital, as between the atoms. Most metals' empty p shells aren't projected on, so their neighbours' counts and shares take in part of that weight.", "The empty d shell of Sr is projected on for the shares, and not for the counts.", "The d shell of Sr is wide enough to take in part of the neighbours' states, so its weight in the filled states can be too high.", "These states are calculated without spin–orbit coupling, which would split Ir 5d.", "The remaining notes are on the crystal's structure and ground state.", "The magnetic orders were compared without spin–orbit coupling, which is strong on Ir, and can change which is lowest.", "r²SCAN can choose the wrong magnetic order, or give one to a crystal that really has none."], "caution": "The crystal's structure or ground state is in some doubt; see the notes after the results.", "structure": {"cell": {"a": 5.966, "b": 11.012, "c": 5.955, "beta": 112.73}, "sites": [["Sr", "4e", 0.2768, 0.1263, 0.6065], ["Ir", "2a", 0, 0, 0], ["O", "4e", 0.0224, 0.1695, 0.8758], ["O", "4e", 0.1144, 0.5629, 0.2495], ["O", "4e", 0.3485, 0.0272, 0.2324], ["O", "4e", 0.4388, 0.7299, 0.4715], ["H", "4e", 0.1393, 0.695, 0.734], ["H", "4e", 0.2395, 0.6259, 0.3346], ["H", "4e", 0.3611, 0.7406, 0.0761], ["H", "4e", 0.411, 0.0912, 0.1607]], "relaxed_in": "r²SCAN", "starting_structure": "a measured one from the Crystallography Open Database"}, "values": {"filled_shells": {"Ir 5d": {"electrons_per_atom": 6.7, "centre_eV": -3.0, "lower_mark_eV": -7.2, "upper_mark_eV": -0.2}, "O 2p": {"electrons_per_atom": 5.1, "centre_eV": -4.11, "lower_mark_eV": -7.4, "upper_mark_eV": -2.0}, "H 1s": {"electrons_per_atom": 0.3, "centre_eV": -6.91, "lower_mark_eV": -8.2, "upper_mark_eV": -4.2}}, "shares_within_0.3_eV_of_the_valence_band_top_percent": {"Ir 5d": 63, "O 2p": 33, "Sr 4d": 1, "H 1s": 1, "the rest": 2}, "shares_within_0.3_eV_of_the_conduction_band_bottom_percent": {"Ir 5d": 66, "O 2p": 30, "Sr 4d": 1, "the rest": 2}, "shares_of_the_highest_filled_state_percent": {"Ir 5d": 63, "O 2p": 34, "H 1s": 1, "Sr 4d": 1, "the rest": 2}, "shares_of_the_lowest_empty_state_percent": {"Ir 5d": 67, "O 2p": 29, "Sr 4d": 1, "the rest": 3}, "other_spins_edge_below_the_valence_band_top_eV": 0.26, "other_spins_edge_above_the_conduction_band_bottom_eV": 2.62, "top_and_bottom_have_opposite_spins": false}, "ground_state": {"method": "r²SCAN", "program": "our DFT code", "energy_above_hull_meV_per_atom": 0, "magnetic_order": "ferromagnetic", "kind_of_order_is_decided_in_this_method": false}, "notes_on_the_results": {"notes": ["The remaining notes are on the crystal's structure and ground state.", "The magnetic order is undecided, since the lowest states are too close to rank with confidence.", "The gap depends on the order: in r²SCAN and on the same k-points, another state, with opposed spins and no net moment, has a gap that is 0.06 eV wider.", "Without a U, the gap in r²SCAN of a compound with moments on an open d shell can be several times too narrow."]}, "run_times": {"this_property": ["Our DFT code, r²SCAN single point with density of states, 2 runs (38 atoms, 108 k-points, 500-point k-mesh for the density of states, spin-polarised): 2.4 to 2.7 min each on 16 vCPUs (AMD EPYC).", "Of these, the runs added for the analysis of the shells (methods run: r²SCAN) used 43 vCPU-minutes.", "Of these, the runs added for the analysis of the band edges (methods run: r²SCAN) used 38 vCPU-minutes.", "A calculation may also rest on runs that weren't added for it."]}}